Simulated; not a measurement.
{"conductor": "Ir (fcc)", "boundary": "Σ5 (310)[001] symmetric tilt boundary", "disorientation_deg": 36.9, "guest": "Sn", "series": ["The resistance that guests add to the Σ5 (310)[001] symmetric tilt boundary of Ir (fcc)", "The resistance that Sn adds to conductors' grain boundaries"], "method": "Landauer transmission at zero bias between two semi-infinite perfect crystals, from plane-wave PAW DFT in our DFT code, in r²SCAN, PBEsol, LAK (the meta-GGA of Lebeda, Aschebrock and Kümmel) and PBEsol+SOC (with spin–orbit coupling), all on one structure. The junction's potential comes from a slab of 82 atoms, with about 15 Å or more of each crystal, k-points that span 38 Å or more, a Gaussian smearing of 0.1 eV and no search for lower electronic states. Each crystal's potential comes from a bulk run of its own. The plane waves fade out smoothly around 570 eV in r²SCAN, 330 eV in PBEsol, 570 eV in LAK and 330 eV in PBEsol+SOC. The conductance per area, G, is averaged over the electrons' energies at 300 K, with the atoms at rest, and is summed over 770 inequivalent k-points in r²SCAN, which the program refined. With G₁ and G₂ the perfect crystals' ballistic conductances, the specific resistance is 1/G − (1/G₁ + 1/G₂)/2, a formula that takes the arriving electrons' directions to be randomised. 1 fΩ m² is 10⁻¹⁵ Ω m². Those sizes and methods are of the cell with 4.28 guests per nm². The clean boundary has the same cutoffs, in its own repeat.", "structure_found_by": "The clean boundary is flat, ordered and at 0 K. 1,660 trials on interatomic potentials, ranked by the learned potential PET-MAD, proposed its forms. r²SCAN relaxed the best in a periodic bicrystal, whose boundaries are about 14 Å apart, and this is the lowest that ended soundly, or the simplest that ties with it. It was then set between two perfect crystals at r²SCAN's lattice, which were held at the offset of that bicrystal's grains, and r²SCAN relaxed the 20 Å between them again, in a slab with about 7 Å or more of each. At 1.07 guests per nm², a learned potential proposed the guest's sites, r²SCAN relaxed 6 of them, and the lowest sound one was taken. Each denser cell starts from that site in a smaller repeat, with no new search, so it needn't be the lowest form at its coverage, and whether it would form wasn't calculated. Every cell was relaxed as a bicrystal with guests at one of its two boundaries, whose grains could part and slide, and then between perfect crystals as the clean one was. The guests are an ordered array, and not a random one. The dilute guest had no moment over 0.1 μB, so no cell has spin.", "tests": "On 15 ordered grain boundaries in 11 conductors, 25 Å of each crystal in the slab changed the resistance by at most 0.5%. Relaxing a region about 10 Å thicker around each of those boundaries changed its resistance by at most 2%. As a second code, SIESTA with TBtrans repeated 200 of our smaller ordered boundaries in PBEsol, on the same structures and by the same formula. Of those, 95 had a guest, and 183 were drawn at random. It gave no result on 2 more. Our DFT code's whole resistance differed from SIESTA's by a median 1.3%, and by at most 20%. In seven null tests, in which the guest was the host's own atom in a shaken supercell, the resistance came within 1.5% of the clean boundary's, and our margin for a real change is twice that. Without the refined run, what the guests add in the main method moved by a median 0.2% of the clean boundary's resistance, and by at most 3%, in 51 cells of 19 cases. A null test at copper's coherent twin was then 3.6% off, so without that run the margin is 7% at a boundary that reflects under a tenth.", "lab_check": "We found no usable measurement of what a known amount of an impurity adds to a boundary's resistance. On elemental metals' clean boundaries this method missed its lab check, as in earlier studies, since real polycrystals resisted up to several times as much.", "the_dilute_site": {"about": "In r²SCAN, PBEsol and RPBE, on r²SCAN's structures, scaled to each method's lattice, at a fixed length and at 0 K. A negative energy favours the boundary over the guest's lowest site in the bulk. In 20 tests, twice the area moved such an energy by about 0.04 eV on average (3 to 6% of the mean size), and by 0.2 eV at most. The lab check above isn't of these energies.", "sort": "in place of Ir", "distance_from_the_boundary's_plane_A": 0.83, "segregation_energy_eV": {"r²SCAN": -1.11, "PBEsol": -1.25, "RPBE": -1.14}}, "by_coverage": [{"guests_per_nm2": 1.07, "guests'_spacing_along_their_rows_and_between_those_A": [9.8, 9.5], "doubts": ["Some of these results are doubtful; see the notes after them."], "results": {"r²SCAN": {"specific_resistance_fOhm_m2": 0.8, "conductance_per_fOhm_m2": 0.7756, "perfect_crystal's_ballistic_conductance_per_fOhm_m2": 2.04, "percent_of_channels_reflected": 62.1, "program's_estimate_of_the_k_sum's_error_in_the_conductance_percent": 0.9}, "PBEsol": {"specific_resistance_fOhm_m2": 0.789, "conductance_per_fOhm_m2": 0.7844, "perfect_crystal's_ballistic_conductance_per_fOhm_m2": 2.06, "percent_of_channels_reflected": 61.9, "program's_estimate_of_the_k_sum's_error_in_the_conductance_percent": 0.9}, "LAK": {"specific_resistance_fOhm_m2": 0.838, "conductance_per_fOhm_m2": 0.7493, "perfect_crystal's_ballistic_conductance_per_fOhm_m2": 2.01, "percent_of_channels_reflected": 62.8, "program's_estimate_of_the_k_sum's_error_in_the_conductance_percent": 0.8}, "PBEsol+SOC": {"specific_resistance_fOhm_m2": 0.824, "conductance_per_fOhm_m2": 0.7485, "perfect_crystal's_ballistic_conductance_per_fOhm_m2": 1.95, "percent_of_channels_reflected": 61.7, "program's_estimate_of_the_k_sum's_error_in_the_conductance_percent": 0.9}}, "clean_boundary's_specific_resistance_fOhm_m2": {"r²SCAN": 0.789, "PBEsol": 0.784, "LAK": 0.82, "PBEsol+SOC": 0.826}, "added_resistance_fOhm_m2": {"r²SCAN": 0.011, "PBEsol": 0.005, "LAK": 0.018, "PBEsol+SOC": -0.002}, "added_as_percent_of_the_clean": {"r²SCAN": 1, "PBEsol": 1, "LAK": 2, "PBEsol+SOC": 0}, "agreement": "The change is within our margin of 3% in every method.", "in_r²SCAN": {"guest's_neighbours_within_1.25_times_its_shortest_bonds_A": {"Ir": [2.76, 2.76, 2.77, 2.77, 2.91, 2.91, 2.94, 2.95, 2.95, 3.05, 3.21, 3.39, 3.39, 3.44]}, "widening_over_the_clean_boundary_A": 0.04, "grains'_slide_from_the_start_A": 0.16, "largest_change_in_a_distance_under_3.5_A_from_the_start_A": 0.13, "guest's_Bader_charge_e": 1.1}, "notes_on_the_results": {"doubts": ["In r²SCAN and PBEsol and LAK and PBEsol+SOC this cell or the clean one lacks the second, refined self-consistent run, so their difference is less sure.", "In the transmission's longer slab r²SCAN leaves a force of 0.11 eV/Å on a relaxed atom."]}}, {"guests_per_nm2": 4.28, "guests'_spacing_along_their_rows_and_between_those_A": [3.8, 6.1], "doubts": ["Some of these results are doubtful; see the notes after them."], "results": {"r²SCAN": {"specific_resistance_fOhm_m2": 0.837, "conductance_per_fOhm_m2": 0.7537, "perfect_crystal's_ballistic_conductance_per_fOhm_m2": 2.04, "percent_of_channels_reflected": 63.1, "program's_estimate_of_the_k_sum's_error_in_the_conductance_percent": 0.8}, "PBEsol": {"specific_resistance_fOhm_m2": 0.816, "conductance_per_fOhm_m2": 0.7681, "perfect_crystal's_ballistic_conductance_per_fOhm_m2": 2.06, "percent_of_channels_reflected": 62.6, "program's_estimate_of_the_k_sum's_error_in_the_conductance_percent": 0.8}, "LAK": {"specific_resistance_fOhm_m2": 0.882, "conductance_per_fOhm_m2": 0.7256, "perfect_crystal's_ballistic_conductance_per_fOhm_m2": 2.02, "percent_of_channels_reflected": 64.0, "program's_estimate_of_the_k_sum's_error_in_the_conductance_percent": 0.8}, "PBEsol+SOC": {"specific_resistance_fOhm_m2": 0.854, "conductance_per_fOhm_m2": 0.7314, "perfect_crystal's_ballistic_conductance_per_fOhm_m2": 1.95, "percent_of_channels_reflected": 62.5, "program's_estimate_of_the_k_sum's_error_in_the_conductance_percent": 0.8}}, "clean_boundary's_specific_resistance_fOhm_m2": {"r²SCAN": 0.789, "PBEsol": 0.784, "LAK": 0.82, "PBEsol+SOC": 0.826}, "added_resistance_fOhm_m2": {"r²SCAN": 0.048, "PBEsol": 0.032, "LAK": 0.062, "PBEsol+SOC": 0.029}, "added_as_percent_of_the_clean": {"r²SCAN": 6, "PBEsol": 4, "LAK": 8, "PBEsol+SOC": 3}, "agreement": "All 4 methods with a value have it raise the resistance, by 3% to 8%.", "in_r²SCAN": {"guest's_neighbours_within_1.25_times_its_shortest_bonds_A": {"Ir": [2.75, 2.75, 2.87, 2.87, 2.87, 2.87, 3.13, 3.16, 3.17, 3.17, 3.2, 3.2, 3.21, 3.23]}, "widening_over_the_clean_boundary_A": 0.17, "grains'_slide_from_the_start_A": 0.59, "largest_change_in_a_distance_under_3.5_A_from_the_start_A": 0.4, "guest's_Bader_charge_e": 1.08}, "notes_on_the_results": {"doubts": ["From its start at the searched site the grains slid by 0.6 Å, and neighbours' distances changed by up to 0.4 Å. So the boundary has changed its form, and the added resistance includes that.", "In r²SCAN and PBEsol and LAK and PBEsol+SOC this cell or the clean one lacks the second, refined self-consistent run, so their difference is less sure.", "In the transmission's longer slab r²SCAN leaves a force of 0.11 eV/Å on a relaxed atom."]}}], "the_boundary": {"about": "In r²SCAN, for the clean boundary in the periodic bicrystal. A bond joins atoms within 3.28 Å. An atom is disturbed if its neighbours lie, as a root mean square, over a tenth of the shortest bond from their places in either grain.", "lattice_constants_A": [3.845, 3.845, 3.845], "energy_J_m2": 1.66, "excess_volume_A3_per_A2": 0.41, "repeat's_area_A2": 23.4, "the_boundary's_plane_is": "a glide plane", "disturbed_atoms_per_nm2": 34.2, "net_bonds_missing_per_nm2": 25.7, "shortest_distances_A": {"bicrystal": {"Ir–Ir": 2.5}, "bulk": {"Ir–Ir": 2.72}}}, "structure_at_4.28_guests_per_nm2": {"guest's_place_among_the_atoms_between_counted_from_0": 15, "repeat_in_the_plane_A": [[3.845, 0.0, 0.0], [0.0, 6.0794, 0.0]], "lower_crystal": {"fills_the_heights_below_A": 3.841, "vectors_A": [[-3.845, 0.0, 0.0], [0.0, -6.0794, 0.0], [1.9225, -1.8238, 0.6079]], "atoms_A": [["Ir", 2.883, 2.419, 6.577]]}, "atoms_between_A": [["Ir", 2.883, 3.634, 4.152], ["Ir", 0.961, 1.815, 4.748], ["Ir", 2.883, 6.062, 5.369], ["Ir", 0.961, 4.242, 5.965], ["Ir", 2.883, 2.412, 6.582], ["Ir", 0.961, 0.607, 7.187], ["Ir", 2.883, 4.847, 7.786], ["Ir", 0.961, 3.029, 8.403], ["Ir", 2.883, 1.218, 9.022], ["Ir", 0.961, 5.458, 9.594], ["Ir", 2.883, 3.645, 10.233], ["Ir", 0.961, 1.777, 10.82], ["Ir", 2.883, 6.046, 11.401], ["Ir", 0.96, 4.227, 11.968], ["Ir", 0.96, 0.542, 13.249], ["Sn", 2.883, 2.503, 13.23], ["Ir", 0.961, 4.207, 14.52], ["Ir", 2.883, 6.034, 15.09], ["Ir", 0.961, 1.764, 15.677], ["Ir", 2.883, 3.632, 16.257], ["Ir", 0.961, 5.443, 16.894], ["Ir", 2.883, 1.205, 17.468], ["Ir", 0.961, 3.016, 18.091], ["Ir", 2.883, 4.834, 18.706], ["Ir", 0.961, 0.593, 19.301], ["Ir", 2.883, 2.4, 19.911], ["Ir", 0.961, 4.229, 20.526], ["Ir", 2.883, 6.047, 21.119], ["Ir", 0.961, 1.8, 21.741], ["Ir", 2.883, 3.622, 22.344], ["Ir", 0.961, 5.448, 22.958], ["Ir", 2.883, 1.19, 23.553]], "upper_crystal": {"fills_the_heights_above_A": 23.865, "vectors_A": [[3.845, 0.0, 0.0], [0.0, 6.0794, 0.0], [-1.9225, 1.8238, 0.6079]], "atoms_A": [["Ir", 2.883, 6.056, 21.129]]}}, "run_times": ["r²SCAN relaxation between two leads, in our DFT code (56 atoms): 14 s on one H200.", "r²SCAN relaxation of a bicrystal and its third vector, in our DFT code, 2 runs (176 atoms): 140 to 816 s each on 32 vCPUs (AMD EPYC, AMD EPYC 9755).", "r²SCAN relaxation between two leads, in our DFT code, 2 runs (56 to 224 atoms): 103 to 428 s each on 32 vCPUs (AMD EPYC).", "r²SCAN transmission in our DFT code, 2 runs (82 to 328 atoms): 93 to 432 s each on one H100.", "PBEsol transmission in our DFT code (328 atoms): 317 s on one H100.", "LAK transmission in our DFT code, 2 runs (82 to 328 atoms): 80 to 457 s each on one H100.", "PBEsol+SOC transmission in our DFT code, 3 runs (82 to 328 atoms): 127 to 2,601 s each on one H100.", "r²SCAN transmission in our DFT code (82 atoms): 663 s on 32 vCPUs (AMD EPYC 9755).", "PBEsol transmission in our DFT code, 2 runs (82 atoms): 243 to 838 s each on 32 vCPUs (AMD EPYC).", "LAK transmission in our DFT code (82 atoms): 2,037 s on 32 vCPUs (Intel Xeon).", "r²SCAN relaxation of a bicrystal and its third vector, in our DFT code, 2 runs (44 atoms): 36 to 144 s each on 16 vCPUs (AMD EPYC, Intel Xeon)."]}